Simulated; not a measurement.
{"formula": "IrZnGa4", "space_group": "I4/mcm", "property": "orbital make-up of the electronic states", "method": {"name": "r²SCAN, with Löwdin's projections of the states", "program": "our DFT code", "known_error": "In our tests on 61 crystals, our DFT code and VASP agreed within 0.05 eV on a centre and 1 point on a share nine times in ten, but another choice of orbitals often changes a share by 10 to 60% of itself, and typically moves a centre by 0.1 eV, or by 0.3 for an early metal's d and 0.7 for a metal's p."}, "notes": ["Our DFT code projects the states on free atoms' orbitals, made orthogonal by Löwdin's method, and our own script averages over energy, so counts and shares are approximate.", "A shell's centre is the mean energy of the middle 80% of its filled states, over all its element's atoms, and its marks are the means around their 10% and 90% points. Its count includes its share of the bonds, so a formally empty shell has one too.", "In our tests against measurement (in arXiv:1505.05245 and arXiv:2007.11150), r²SCAN put the d states of Zn and Cd 1.6 to 3.2 eV too high.", "Energies are from the Fermi level, and states are counted down to −12 eV, or −17 for Zn 3d, Ga 4s and Ga 4p. A shell may have gaps between its marks, so its centre is a mean and needn't be a level. Weight in a distant band can pull a mark far out, and the centre too.", "Densities of states are of both spins, and are converged to about 5%, except beside narrow peaks and in dips. Those at the Fermi level are averaged over about 0.1 eV, so beside a steep edge they take in its tail.", "The rest of the states lies in shells that aren't named, such as most elements' outer s, or in no orbital, as between the atoms. Most metals' empty p shells aren't projected on, so their neighbours' counts and shares take in part of that weight.", "These states are calculated without spin–orbit coupling, which would split Ir 5d."], "values": {"filled_shells": {"Ir 5d": {"electrons_per_atom": 8.1, "centre_eV": -3.14, "lower_mark_eV": -5.6, "upper_mark_eV": -1.1}, "Zn 3d": {"electrons_per_atom": 9.9, "centre_eV": -7.6, "lower_mark_eV": -7.9, "upper_mark_eV": -6.9}, "Ga 4s": {"electrons_per_atom": 1.2, "centre_eV": -6.17, "lower_mark_eV": -10.0, "upper_mark_eV": -1.6}, "Ga 4p": {"electrons_per_atom": 2.1, "centre_eV": -3.89, "lower_mark_eV": -8.8, "upper_mark_eV": -0.5}}, "states_at_the_fermi_level_per_eV_per_atom": 0.4, "mean_states_per_eV_per_atom_in_ranges_from_the_fermi_level": {"−1.5 to 0 eV": 0.45, "−0.3 to 0 eV": 0.48, "0 to 0.3 eV": 0.32, "0 to 1.5 eV": 0.26}, "shares_at_the_fermi_level_percent": {"Ga 4p": 59, "Ir 5d": 17, "Ga 4s": 15, "Zn 3d": 1, "the rest": 8}, "states_at_the_fermi_level_per_eV_per_atom_of_its_element": {"Ir 5d": 0.41, "Zn 3d": 0.021, "Ga 4s": 0.092, "Ga 4p": 0.35}}, "structure": {"cell": {"a": 6.31, "c": 9.888}, "sites": [["Ir", "4a", 0, 0, 0.25], ["Zn", "4c", 0, 0, 0], ["Ga", "16l", 0.1494, 0.6494, 0.1415]], "relaxed_in": "r²SCAN", "starting_structure": "a calculated one from the Alexandria database"}, "ground_state": {"method": "r²SCAN", "program": "our DFT code", "energy_above_hull_meV_per_atom": 38, "magnetic_order": "none"}, "notes_on_the_results": {"notes": ["Within 1.5 eV of the Fermi level the density of states, per eV and atom and averaged over about 0.1 eV, is highest (0.51) at −1.05 eV. Within 1.5 eV of the Fermi level it is lowest (0.11) at +1.45 eV."]}, "run_times": {"this_property": ["Our DFT code, r²SCAN single point with density of states (12 atoms, 7×7×7 k-mesh, 13×13×13 k-mesh for the density of states): 21 s on 16 vCPUs (AMD EPYC)."]}}